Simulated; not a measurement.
{"formula": "SrSnGe", "space_group": "P6_3/mmc", "property": "relaxed structure and formation energy", "method": {"name": "r²SCAN", "program": "dft", "known_error": "On alloys and other crystals with few anions or none in our tests, it missed measured formation enthalpies by 0.05 eV per atom and volumes by 1.5% on average. Its competing phases and elements may have used any of our builds. Put on one zero, their energies agreed within 0.13 meV per atom in nine of ten, but about one magnetic run in fifty ended in another state."}, "notes": ["A learned potential took the relaxation's first steps, and DFT finished it. No distortion of lower symmetry was looked for, except any that an order of spins or orbitals brings, so the crystal may be unstable against one.", "The values with spin–orbit coupling rest on a further run, with no atom moved. All the others leave it out.", "The hull is built from a list of measured and predicted phases of these elements, in the same method. Most of those were relaxed by a learned potential and then loosely by DFT, which in a few left the potential's cell as it was.", "The states at the Fermi level are averaged over about 0.1 eV.", "A label such as Sr1 counts that element's sites, in the structure's order.", "The formation energy is relative to fcc Sr (ferromagnetic in r²SCAN, unlike the real metal; the moments lower that metal by about 8 meV per Sr atom), grey Sn and diamond Ge.", "r²SCAN puts grey tin, the reference for Sn, about 0.1 eV per atom too far below white tin, the metal (against the real difference in Mehl et al., arXiv:2010.07168). So a metal's formation energy can be about 0.1 eV too high for each Sn atom, as our fit to measured intermetallics also finds, with a wide scatter. That changes its energy above the hull only where elemental Sn is a competing phase."], "structure": {"cell": {"a": 4.331, "c": 21.753}, "sites": [["Sr", "2a", 0, 0, 0], ["Sr", "2b", 0, 0, 0.25], ["Sn", "4f", "1/3", "2/3", 0.1432], ["Ge", "4f", "1/3", "2/3", 0.5914]], "relaxed_in": "r²SCAN", "before_relaxation": {"source": "a calculated one from the Alexandria database", "space_group": "P6_3/mmc", "cell": {"a": 4.379, "c": 21.731}, "sites": [["Sr", "2a", 0, 0, 0], ["Sr", "2b", 0, 0, 0.25], ["Sn", "4f", "1/3", "2/3", 0.1437], ["Ge", "4f", "1/3", "2/3", 0.5913]]}}, "values": {"formation_energy_eV_per_atom": -0.539, "energy_above_hull_meV_per_atom": 49, "cohesive_energy_eV_per_atom": 3.52, "band_gap_eV": 0.0, "states_at_fermi_level_per_eV_per_atom": 0.13, "unenhanced_sommerfeld_coefficient_mJ_per_K2_per_mol_of_atoms": 0.3, "density_g_per_cm3": 5.24, "volume_Å3_per_atom": 29.45, "magnetic_order": "none", "formation_energy_with_spin_orbit_eV_per_atom": -0.539, "band_gap_with_spin_orbit_eV": 0.0, "states_at_fermi_level_with_spin_orbit_per_eV_per_atom": 0.13, "dimensions_of_bonding": 3, "is_polar": false, "nearest_neighbours_Å": {"Sn–Ge": 2.74, "Sr–Ge": 3.19, "Sr–Sn": 3.41}, "neighbours": {"Sr1": "6 Ge at 3.19 Å [octahedron, angles 85 to 95°]", "Sr2": "6 Sn at 3.41 Å [trigonal prism]", "Sn": "3 Ge at 2.74 Å and 3 Sr at 3.41 Å [3 more Sr at 3.99 Å]", "Ge": "3 Sn at 2.74 Å and 3 Sr at 3.19 Å"}, "lowest_mixture_of_other_formulas": [{"formula": "SrGe2", "space_group": "P-3m1", "share_of_atoms": 0.5, "formation_energy_eV_per_atom": -0.572, "structure_is_from": "the Materials Project"}, {"formula": "SrSn2", "space_group": "P6_3mc", "share_of_atoms": 0.5, "formation_energy_eV_per_atom": -0.604, "structure_is_by_analogy": true}], "energy_above_that_mixture_meV_per_atom": 49}, "notes_on_the_results": {"notes": ["Another structure of this formula, one built by analogy with a form of BaSnGe, in space group P3m1, lies 45 meV per atom below the crystal. That structure has a formation energy of −0.584 eV per atom and 29.3 Å³ per atom, and is listed with 3 atoms in its primitive cell. On its own mesh of k-points, that structure's gap is 0.2 eV in r²SCAN (a full calculation, which looks between those k-points, may find it up to 1 eV narrower, or closed).", "No moments survive from a start with parallel spins.", "It has no gap, as the valence and conduction bands overlap, by at least 0.55 eV.", "With spin–orbit coupling it has no gap, as the valence and conduction bands overlap by at least 0.49 eV. Without it there is none, as they overlap by at least 0.55 eV. The two overlaps come from different k-points, so a change in them needn't all be the coupling's."]}, "run_times": {"relaxation_and_ground_state": ["The learned potential PET-MAD, first guess at the structure, which DFT may not use (12 atoms): 9 s on 4 vCPUs (Intel Xeon).", "r²SCAN single point, 4 runs (12 atoms): from 11 s (128 k-points, light settings) to 31 s (432 k-points) on 4 vCPUs (Intel Xeon), summing to 82 s.", "r²SCAN relaxation, 2 runs (12 atoms, 5 steps): 11 s (162 k-points) and 20 s (98 k-points) on 16 vCPUs (Intel Xeon).", "r²SCAN single point with band energies, 2 runs (12 atoms, 162 k-points): 20 s (bands at 74 k-points) and 28 s (bands at 200 k-points) on 16 vCPUs (Intel Xeon).", "r²SCAN single point with band energies, 2 runs (12 atoms, 162 k-points): 23 s (bands at 14 k-points) and 30 s (bands at 24 k-points) on 4 vCPUs (Intel Xeon).", "r²SCAN single point with density of states (12 atoms, 98 k-points, 784-point k-mesh for the density of states): 7 s on 16 vCPUs (AMD EPYC).", "r²SCAN+SOC single point with density of states (12 atoms, 98 k-points, 784-point k-mesh for the density of states): 38 s on 16 vCPUs (AMD EPYC).", "r²SCAN+SOC single point with band energies (12 atoms, 98 k-points, bands at 11 k-points): 26 s on 16 vCPUs (Intel Xeon).", "Together these used 50 vCPU-minutes."]}}